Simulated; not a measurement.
{"formula": "Cs2B12H12", "space_group": "Fm-3", "property": "Seebeck coefficient against doping and temperature", "of": {"carriers": "holes"}, "method": {"name": "Boltzmann equation at a constant relaxation time, on HSE06's bands with spin–orbit coupling, as our own script fitted them to its levels and r²SCAN's", "program": "The DFT code and BoltzTraP2 26.3.1", "known_error": "In our only tests with gaps over 1 eV in r²SCAN, on three oxides and TiCoSb, whose gaps reach 2.2 eV, it fell short of all 14 measured coefficients, typically by a third."}, "notes": ["BoltzTraP2 interpolated the bands from 29 k-points that symmetry leaves distinct, and misses further points near the edges by about 2 meV.", "Each mass is that of one parabolic band with as many holes and the same conductivity or Seebeck coefficient.", "While one sign of carrier conducts, the coefficient depends on how the relaxation time changes with energy, and not on its length. The second set of values has scattering in proportion to the density of states, which in doped crystals missed measurements by more, nearly always falling short, and sometimes had the wrong sign.", "Doping only moves the Fermi level in the static crystal's bands, which is crude at 10²¹ per cm³. Phonon drag and polarons are left out, and whether the crystal can be so doped or so heated isn't calculated.", "The remaining notes are on the crystal's structure and ground state.", "The gap in r²SCAN is typically 20 to 30% too narrow, by our tests."], "caution": "Some of these results are doubtful; see the notes after them.", "values": {"net_doping_per_cm3": [1e+18, 1e+19, 1e+20, 1e+21], "seebeck_coefficient_microvolt_per_K": {"300 K": [871, 673, 474, 275], "600 K": [929, 731, 533, 335], "900 K": [996, 797, 599, 402]}, "seebeck_coefficient_with_scattering_by_density_of_states_microvolt_per_K": {"300 K": [939, 742, 544, 350], "600 K": [998, 800, 602, 403], "900 K": [1029, 830, 632, 433]}, "conductivity_over_relaxation_time_1e18_per_ohm_m_s": {"300 K": [0.00035, 0.0035, 0.035, 0.33], "600 K": [0.00024, 0.0024, 0.024, 0.24], "900 K": [0.00026, 0.0026, 0.026, 0.26]}, "fermi_level_below_the_valence_band_top_eV": {"300 K": [-0.23, -0.17, -0.11, -0.05], "600 K": [-0.48, -0.37, -0.25, -0.12], "900 K": [-0.74, -0.57, -0.39, -0.2]}, "conductivity_mass_in_electron_masses": {"300 K": [81, 81, 81, 85], "600 K": [120, 120, 120, 120], "900 K": [110, 110, 110, 110]}, "seebeck_mass_in_electron_masses": {"300 K": [19, 19, 19, 18], "600 K": [15, 15, 15, 15], "900 K": [16, 16, 16, 16]}, "highest_power_factor_over_relaxation_time_1e10_W_per_m_K2_s": {"300 K": 2.5, "600 K": 2.7, "900 K": 4.1}, "doping_at_that_power_factor_per_cm3": {"300 K": 1e+21, "600 K": 1e+21, "900 K": 1e+21}, "seebeck_coefficient_at_that_power_factor_microvolt_per_K": {"300 K": 275, "600 K": 335, "900 K": 402}, "gap_of_these_bands_eV": 6.46}, "structure": {"cell": {"a": 11.272}, "sites": [["Cs", "8c", 0.25, 0.25, 0.25], ["B", "48h", 0, 0.0787, 0.1275], ["H", "48h", 0, 0.1338, 0.2184]], "relaxed_in": "r²SCAN", "starting_structure": "a measured one from the Crystallography Open Database"}, "ground_state": {"method": "r²SCAN", "program": "dft", "energy_above_hull_meV_per_atom": 0, "magnetic_order": "none"}, "notes_on_the_results": {"notes": ["The holes are so heavy that they may hop rather than move in bands, which the calculation assumes.", "The bands are r²SCAN's, corrected by a fit to HSE06's own levels at 48 k-points. Near the edges the fit misses a point that is left out of it by about 2 meV, on average.", "The bands have a gap of 6.46 eV, against a gap of 5.92 eV in r²SCAN with spin–orbit coupling.", "Within 0.3 eV of their top, the valence bands have maxima at Γ (one valley, shared by 2 bands), at Γ (one valley, 0.02 eV lower), at X (one valley, 0.04 eV lower), at X (3 valleys, 0.20 eV lower) and further off at other points. Valleys with a barrier of under 15 meV between them count as one.", "The highest power factor is sought among the dopings of 10¹⁷ to 10²¹ per cm³ that give the coefficient the carriers' own sign, and leave the Fermi level within 0.5 eV of the gap. At 300, 600 and 900 K it is still rising at one of those limits."]}, "run_times": {"this_property": ["r²SCAN+SOC single point with band energies, 4 runs (26 atoms, 3×3×3 k-mesh): from 6 s (bands at 3 k-points) to 20 s (bands at 53 k-points) on 16 vCPUs (AMD EPYC), summing to 46 s.", "Gaussian-process model of a hybrid's correction to the bands, 3 runs: 1 to 2 s each on 4 vCPUs (Intel Xeon), summing to 4 s.", "HSE06+SOC single point with band energies, 2 runs (26 atoms, 16 k-points, light settings): 94 s (bands at 19 k-points) and 1.9 min (bands at 26 k-points) on 16 vCPUs (AMD EPYC).", "BoltzTraP2, band interpolation and Boltzmann transport (26 atoms, 10 bands, 29 irreducible k-points): 4 s on 4 vCPUs (Intel Xeon).", "BoltzTraP2, band interpolation and search for valleys (26 atoms, 10 bands, 29 irreducible k-points): 3 s on 4 vCPUs (Intel Xeon).", "Together these used 69 vCPU-minutes."]}}